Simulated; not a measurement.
{"formula": "Rb2MgGeCl6", "space_group": "Fm-3m", "property": "relaxed structure and formation energy", "method": {"name": "r²SCAN+rVV10", "program": "dft"}, "notes": ["A learned potential took the relaxation's first steps, and DFT finished it. No distortion of lower symmetry was looked for, except any that an order of spins or orbitals brings, so the crystal may be unstable against one.", "The hull is built from a list of measured and predicted phases of these elements, in the same method. Most of those were relaxed by a learned potential and then loosely by DFT, which in a few left the potential's cell as it was.", "The formation energy is relative to bcc Rb, hcp Mg, diamond Ge and Cl₂ molecules.", "Our list of phases has no other structure of this formula, so none was compared.", "The gap of a halide in r²SCAN+rVV10 is typically 25 to 35% too narrow, by our tests."], "structure": {"cell": {"a": 10.194}, "sites": [["Rb", "8c", 0.25, 0.25, 0.25], ["Mg", "4a", 0, 0, 0], ["Ge", "4b", 0.5, 0.5, 0.5], ["Cl", "24e", 0.2434, 0, 0]], "relaxed_in": "r²SCAN+rVV10", "before_relaxation": {"source": "a calculated one from the Alexandria database", "space_group": "Fm-3m", "cell": {"a": 10.382}, "sites": [["Rb", "8c", 0.25, 0.25, 0.25], ["Mg", "4a", 0, 0, 0], ["Ge", "4b", 0.5, 0.5, 0.5], ["Cl", "24e", 0.2434, 0, 0]]}}, "values": {"formation_energy_eV_per_atom": -1.896, "energy_above_hull_meV_per_atom": 41, "cohesive_energy_eV_per_atom": 3.44, "band_gap_eV": 3.46, "gap_is_direct": false, "least_direct_gap_eV": 3.81, "density_g_per_cm3": 3.01, "volume_Å3_per_atom": 26.48, "magnetic_order": "none", "dimensions_of_bonding": 3, "is_polar": false, "nearest_neighbours_Å": {"Mg–Cl": 2.48, "Ge–Cl": 2.62, "Rb–Cl": 3.6}, "neighbours": {"Rb": "12 Cl at 3.60 Å [RbCl₁₂ cuboctahedron]", "Mg": "6 Cl at 2.48 Å [MgCl₆ octahedron]", "Ge": "6 Cl at 2.62 Å [GeCl₆ octahedron]", "Cl": "1 Mg at 2.48 Å, 1 Ge at 2.62 Å and 4 Rb at 3.60 Å"}, "lowest_mixture_of_other_formulas": [{"formula": "RbGeCl3", "space_group": "P2_1/m", "share_of_atoms": 0.5, "formation_energy_eV_per_atom": -1.565, "structure_is_from": "the Materials Project"}, {"formula": "RbMgCl3", "space_group": "P6_3/mmc", "share_of_atoms": 0.5, "formation_energy_eV_per_atom": -2.307, "structure_is_from": "the Materials Project"}], "energy_above_that_mixture_meV_per_atom": 41}, "notes_on_the_results": {"notes": ["Through its 6 Cl, Mg shares corners with 6 Ge. Through its 6 Cl, Ge shares corners with 6 Mg. That count leaves out Rb.", "No moments survive from a start with parallel spins.", "The band gap is indirect, from W to L. The least direct gap lies at L."], "on_the_method": {"known_error": "On compounds with a large volume per atom in our tests, it missed measured formation enthalpies by 0.06 eV per atom and volumes by 1.7% on average. Its competing phases and elements may have used any of our builds. Put on one zero, their energies agreed within 0.13 meV per atom in nine of ten, but about one magnetic run in fifty ended in another state."}}, "run_times": {"relaxation_and_ground_state": ["The learned potential PET-MAD, first guess at the structure, which DFT may not use (10 atoms): 10 s on 4 vCPUs (AMD EPYC).", "r²SCAN+rVV10 single point, 2 runs (10 atoms): 12 s (5×5×5 k-mesh) and 18 s (4×4×4 k-mesh, spin-polarised) on 4 vCPUs (Intel Xeon).", "r²SCAN+rVV10 relaxation (10 atoms, 4×4×4 k-mesh, 5 steps): 7 s on 4 vCPUs (Intel Xeon).", "r²SCAN+rVV10 single point with band energies, 2 runs (10 atoms, 4×4×4 k-mesh): 5 s (bands at 13 k-points) and 17 s (bands at 22 k-points) on 4 vCPUs (Intel Xeon).", "Together these used 4.6 vCPU-minutes."]}}